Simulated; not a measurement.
{"formula": "Ti6NbMn2", "space_group": "C2/m", "property": "plasma frequency and Fermi velocity", "method": {"name": "r²SCAN", "program": "The DFT code and BoltzTraP2 26.3.1", "known_error": "In our tests on 28 metals, its plasma frequencies missed the measured ones by 13% in the median and were mostly too high, most of all in the magnets Fe and FeSn, at 1.7 and 2.6 times the measured."}, "notes": ["BoltzTraP2 interpolated the bands from 1101 irreducible k-points. The sums over the Fermi surface are at 300 K, without spin–orbit coupling. The plasma frequency is Drude's, unscreened. All electrons are taken to have one mean free path λ, which isn't calculated. Correlations that make electrons heavier are left out."], "values": {"plasma_frequency_eV": 2.98, "rms_fermi_velocity_1e5_m_per_s": 2.21, "resistivity_times_mean_free_path_1e-16_ohm_m2": 13.5, "lowest_plasma_frequency_eV": 1.96, "highest_plasma_frequency_eV": 4.03, "resistivity_times_mean_free_path_along_best_axis_1e-16_ohm_m2": 8.03, "resistivity_times_mean_free_path_along_worst_axis_1e-16_ohm_m2": 26.2}, "structure": {"cell": {"a": 10.107, "b": 3.042, "c": 9.53, "beta": 108}, "sites": [["Ti", "4i", 0.0182, 0, 0.3291], ["Ti", "4i", 0.3148, 0, 0.1236], ["Ti", "4i", 0.3152, 0, 0.4188], ["Nb", "2a", 0, 0, 0], ["Mn", "4i", 0.3408, 0, 0.7839]], "relaxed_in": "r²SCAN", "starting_structure": "a calculated one from the Alexandria database"}, "ground_state": {"method": "r²SCAN", "program": "dft", "energy_above_hull_meV_per_atom": 28, "magnetic_order": "none"}, "notes_on_the_results": {"notes": ["The plasma frequency is 4.03 eV along b, 2.57 at 8° from the normal to the bc plane and 1.96 at 8° from c, with a root mean square of 2.98. On their own k-mesh, these sums have 1.08 states per eV and atom at the Fermi level.", "The resistivity times λ is 8.03 × 10⁻¹⁶ Ω m² along b, 16.6 at 9° from the normal to the bc plane and 26.2 at 9° from c, with a harmonic mean of 13.5."]}, "run_times": {"this_property": ["r²SCAN single point with band energies, 5 runs (9 atoms, 320 k-points): from 14 s (bands at 148 k-points) to 38 s (bands at 1,101 k-points) on 16 vCPUs (AMD EPYC), summing to 1.8 min.", "BoltzTraP2, band interpolation and Boltzmann transport, 3 runs (9 atoms, 8 bands): from 4 s (148 irreducible k-points) to 8 s (1,101 irreducible k-points) on 4 vCPUs (AMD EPYC), summing to 16 s.", "Together these used 29 vCPU-minutes."]}}